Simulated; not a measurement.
{"formula": "SrPb2(BO3)2", "space_group": "P-3", "property": "orbital make-up of the electronic states", "method": {"name": "r²SCAN+rVV10, with Löwdin's projections of the states", "program": "our DFT code", "known_error": "In our tests on 61 crystals, our DFT code and VASP agreed within 0.05 eV on a centre and 1 point on a share nine times in ten, but another choice of orbitals often changes a share by 10 to 60% of itself, and typically moves a centre by 0.1 eV, or by 0.3 for an early metal's d and 0.7 for a metal's p."}, "notes": ["Our DFT code projects the states on free atoms' orbitals, made orthogonal by Löwdin's method, and our own script averages over energy, so counts and shares are approximate.", "A shell's centre is the mean energy of the middle 80% of its filled states, over all its element's atoms, and its marks are the means around their 10% and 90% points. Its count includes its share of the bonds, so a formally empty shell has one too.", "What a shell has below the lowest energy that is counted, as in the 2s bands of N, O and F, is left out, so its count can be short.", "Energies are from the valence-band top, and states are counted down to −12 eV, or −17 for Pb 6s. A shell may have gaps between its marks, so its centre is a mean and needn't be a level. Weight in a distant band can pull a mark far out, and the centre too.", "The shares of the highest filled and the lowest empty state are means over any states that are degenerate with them. Those within 0.3 eV can differ, since a flatter band nearby can outweigh that state.", "The rest of the states lies in shells that aren't named, such as most elements' outer s, or in no orbital, as between the atoms. Most metals' empty p shells aren't projected on, so their neighbours' counts and shares take in part of that weight.", "The empty d shell of Sr is projected on for the shares, and not for the counts.", "The d shell of Sr is wide enough to take in part of the neighbours' states, so its weight in the filled states can be too high.", "These states are calculated without spin–orbit coupling, which would split Pb 6p.", "The remaining notes are on the crystal's structure and ground state.", "The gap in r²SCAN+rVV10 is typically 20 to 30% too narrow, by our tests."], "values": {"filled_shells": {"Pb 6s": {"electrons_per_atom": 1.7, "centre_eV": -5.5, "lower_mark_eV": -7.8, "upper_mark_eV": -0.5}, "Pb 6p": {"electrons_per_atom": 1.1, "centre_eV": -2.59, "lower_mark_eV": -5.1, "upper_mark_eV": -0.4}, "B 2p": {"electrons_per_atom": 1.0, "centre_eV": -4.07, "lower_mark_eV": -5.6, "upper_mark_eV": -2.7}, "O 2p": {"electrons_per_atom": 5.0, "centre_eV": -2.54, "lower_mark_eV": -5.7, "upper_mark_eV": -0.5}}, "shares_within_0.3_eV_of_the_valence_band_top_percent": {"O 2p": 76, "Pb 6s": 12, "Pb 6p": 9, "Sr 4d": 1, "the rest": 2}, "shares_within_0.3_eV_of_the_conduction_band_bottom_percent": {"Pb 6p": 67, "O 2p": 14, "Pb 6s": 3, "Sr 4d": 2, "B 2p": 1, "the rest": 12}, "shares_of_the_highest_filled_state_percent": {"O 2p": 71, "Pb 6s": 16, "Pb 6p": 10, "the rest": 2}, "shares_of_the_lowest_empty_state_percent": {"Pb 6p": 65, "O 2p": 10, "Pb 6s": 5, "Sr 4d": 5, "B 2p": 2, "the rest": 13}}, "structure": {"cell": {"a": 5.104, "c": 8.218}, "sites": [["Sr", "1a", 0, 0, 0], ["Pb", "2d", "1/3", "2/3", 0.3413], ["B", "2d", "1/3", "2/3", 0.8045], ["O", "6g", 0.0572, 0.4035, 0.8064]], "relaxed_in": "r²SCAN+rVV10", "starting_structure": "a calculated one from the Alexandria database"}, "ground_state": {"method": "r²SCAN+rVV10", "program": "our DFT code", "energy_above_hull_meV_per_atom": 38, "magnetic_order": "none"}, "run_times": {"this_property": ["Our DFT code, r²SCAN+rVV10 single point with density of states, 2 runs (11 atoms, 108 k-points, 1,183-point k-mesh for the density of states): 20 to 25 s each on 16 vCPUs (Intel Xeon).", "Of these, the runs added for the analysis of the shells (methods run: r²SCAN+rVV10) used 5.3 vCPU-minutes.", "Of these, the runs added for the analysis of the band edges (methods run: r²SCAN+rVV10) used 6.7 vCPU-minutes.", "A calculation may also rest on runs that weren't added for it."]}}